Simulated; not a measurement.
{"formula": "CsBiTeO6", "space_group": "P312", "property": "effective masses", "method": {"name": "r²SCAN without spin–orbit coupling or phonons, as the bare bands' conductivity masses, averaged over each edge's carriers at 300 K", "program": "The DFT code and BoltzTraP2 26.3.1", "known_error": "We have no test on bands as narrow as its holes', whose masses depend strongly on the functional, and whose real carriers often hop as small polarons, while in our tests the electrons' masses of 12 semiconductors were 8% off HSE06's."}, "notes": ["A carrier's mass is the harmonic mean over directions.", "The distance to the next band is the least at one k-point, among the states within 0.1 eV of the edge.", "Spin–orbit coupling on its heavy atoms can change the masses markedly.", "Coordinates of k are in the reciprocal axes of the conventional cell.", "The remaining notes are on the crystal's structure and ground state.", "The gap in r²SCAN is typically 20 to 30% too narrow, by our tests."], "structure": {"cell": {"a": 5.43, "c": 6.798}, "sites": [["Cs", "1a", 0, 0, 0], ["Bi", "1d", "1/3", "2/3", 0.5], ["Te", "1f", "2/3", "1/3", 0.5], ["O", "6l", 0.3975, 0.0234, 0.6667]], "relaxed_in": "r²SCAN", "starting_structure": "a calculated one from the Alexandria database"}, "values": {"electron_mass_mₑ": 0.62, "electron_masses_by_direction_mₑ": {"in the ab plane": 0.49, "along c": 1.3}, "electron_density_of_states_mass_mₑ": 0.65, "effective_density_of_conduction_states_at_300_K_per_cm3": 1.3e+19, "conduction_bottom_at": "Γ", "distance_to_the_next_conduction_band_eV": 2.84, "hole_mass_mₑ": 8.2, "hole_masses_by_direction_mₑ": {"in the ab plane": 7.0, "along c": 12}, "hole_density_of_states_mass_mₑ": 9.5, "effective_density_of_valence_states_at_300_K_per_cm3": 7.3e+20, "valence_top_at": "near k = (0.35, 0.31, 0.4)", "distance_to_the_next_valence_band_eV": 0.02}, "ground_state": {"method": "r²SCAN", "program": "dft", "energy_above_hull_meV_per_atom": 27, "magnetic_order": "none"}, "notes_on_the_results": {"notes": ["The remaining notes are on the crystal's structure and ground state.", "The crystal lies 27 meV per atom above another structure of this formula, one from our own calculations in space group Imma."]}, "run_times": {"this_property": ["r²SCAN single point with band energies, 4 runs (9 atoms, 81 k-points): from 8 s (bands at 1 k-point) to 25 s (bands at 82 k-points) on 4 vCPUs (Intel Xeon), summing to 70 s.", "r²SCAN single point with band energies, 3 runs (9 atoms, 81 k-points): from 8 s (bands at 320 k-points) to 12 s (bands at 231 k-points) on 16 vCPUs, summing to 31 s.", "BoltzTraP2, band interpolation and Boltzmann transport (9 atoms, 4 bands, 331 irreducible k-points): 17 s on 4 vCPUs (AMD EPYC).", "Together these used 14 vCPU-minutes."]}}